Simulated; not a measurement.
{"title": "The residual resistivity of NiSi2 (fluorite) with Cl on sites of Si, 12.1 for each 100 of all its sites, which is 18% of its Si sites", "composition, at.%": {"Ni": 33.3, "Si": 54.6, "Cl": 12.1}, "the perfect crystal": "NiSi2 (fluorite), Fm-3m (225)", "series": ["The residual resistivity of NiSi2 (fluorite) with Cl on sites of Si", "The residual resistivity of NiSi2 (fluorite) with defects, about 12 for each 100 of all the crystal's sites", "The residual resistivity of silicides with Cl on sites of Si, about 12 for each 100 of all the crystal's sites"], "method": "The Kubo–Greenwood formula, summed by our own script on the levels and velocities of plane-wave PAW DFT in VASP 6.6.1, in r²SCAN, PBEsol and LDA, all on structures that PBEsol relaxed at 400 eV on 2×2×2 k-points. Each method has one self-consistent run on each cell, on 8 other inequivalent k-points, at 400 eV, with a Gaussian smearing of 0.1 eV and the PBE PAW datasets Si, Cl and Ni. These cells have no spin, since PBEsol, begun with parallel moments, had kept none over 0.15 μB by the end of its relaxation, though its iterations can lose weak ones. A periodic cell conducts perfectly by itself, so each one's conductivity, as a mean over directions, was summed with an added scattering rate η of 0.1 to 0.5 eV (a Lorentzian's half width), and fitted to 1/(ρ + aη) + cη. The result is the cells' mean ρ, and the extrapolation is our own. The atoms are at rest, so it leaves out phonons, as well as grain boundaries, surfaces, spin–orbit coupling and localisation beyond the cell.", "structures found by": "Three supercells of different shapes each had 69 Ni and 138 Si sites. In each, 25 random Si atoms were replaced by Cl. Each cell was shaken and relaxed on the learned potential PET-MAD, and PBEsol then relaxed its atoms and its cell. The disorder is frozen in, and wasn't annealed. We didn't calculate whether the crystal would hold so much, or would hold it in this form, so a real film may instead have other defects, clusters or a second phase.", "our tests": "We compared about 680 of our results with about 3 defects for each 100 sites, in PBEsol, with the dilute limit by another method and program, which they needn't match exactly. In hosts with ample carriers, about 530 defects with no spin gave a median of 0.99 times that limit, with four fifths between 0.78 and 1.22 times, and all between 0.3 and 2.5. Another 70 weak scatterers, whose limit is under 5 µΩ·cm, gave 0.8 to 2.3 times, and 34 that were run with spin 0.2 to 1.9. In semimetals and other hosts with few carriers, 46 gave 0.1 to 3.3 times. That leaves out the cases that we call unresolved and ten whose guests lay in another place, and no larger amount was compared. The functionals share these errors, so their spread is no bound on them.", "lab check": "This method narrowly passed its lab check on crystals. r²SCAN (or PBEsol, for three with moments) was off by a factor of 1.32 on average, where our limit for passing is 1.35, against the measured residual resistivities of 21 crystals with 2 to 26% of vacancies or solutes. It gave 0.6 to 1.3 times the measured value, but 3.5 times for one nitride whose perfect crystal is unstable. It put in the right order all ten pairs that differ only in amount, and whose measured values differ by over 20%. None had interstitials or exchanged atoms, and none was of NiAl, TiN, Ru, Mo, Rh or Ir.", "doubts": ["Some of these results are doubtful; see the notes after them."], "results": {"r²SCAN": {"the residual resistivity, in µΩ·cm": 234, "the same from each cell alone, µΩ·cm": [240, 228, 232], "the same from η of 0.2 to 0.6 eV, µΩ·cm": 233, "the same for the perfect crystal, which should give zero, µΩ·cm": 1.5, "states at the Fermi level, per eV and atom": 0.28, "the perfect crystal's states there": 0.26}, "PBEsol": {"the residual resistivity, in µΩ·cm": 208, "the same from each cell alone, µΩ·cm": [205, 208, 210], "the same from η of 0.2 to 0.6 eV, µΩ·cm": 208, "the same for the perfect crystal, which should give zero, µΩ·cm": 0.9, "states at the Fermi level, per eV and atom": 0.31, "the perfect crystal's states there": 0.31}, "LDA": {"the residual resistivity, in µΩ·cm": 203, "the same from each cell alone, µΩ·cm": [199, 204, 205], "the same from η of 0.2 to 0.6 eV, µΩ·cm": 203, "the same for the perfect crystal, which should give zero, µΩ·cm": 0.8, "states at the Fermi level, per eV and atom": 0.31, "the perfect crystal's states there": 0.31}}, "the methods' range, as % of their mean": 14, "the resistivity over the number of defects for each 100 of all the sites, µΩ·cm": {"r²SCAN": 19, "PBEsol": 17, "LDA": 17}, "each element's rough share of the states at the Fermi level within the atoms' spheres, in r²SCAN, %": {"Ni": 67, "Si": 27, "Cl": 6}, "the relaxed cells, in PBEsol": {"density, g/cm³": 4.52, "the perfect crystal's density, g/cm³": 4.87, "swelling over the perfect crystal with as many sites, % by volume (unsure by 0.5 points or more)": 10.2, "the largest principal strain of any cell against the perfect crystal, at equal volumes, % (unsure by up to 2 points)": 6.9, "rms move of the atoms from their sites, Å": 0.67, "shortest and typical distance from an atom of the first element to the nearest of the second, Å": {"Cl–Cl": [2.81, 3.01], "Cl–Ni": [2.1, 2.26], "Cl–Si": [2.13, 2.39], "Ni–Ni": [2.51, 3.55], "Ni–Si": [2.12, 2.26], "Si–Si": [2.31, 2.54]}}, "the first cell": {"vectors, Å": [[5.549, -8.306, 8.743], [-10.941, -8.325, -3.037], [7.921, -8.228, -11.313]], "atoms, Å": [["Si", 0.99, -14.82, -10.14], ["Si", 3.94, -12.04, -7.52], ["Si", 3.72, -12.56, -10.07], ["Si", 6.35, -9.44, -6.5], ["Si", 6.93, -9.32, -9.56], ["Si", -1.52, -15.08, -10.01], ["Si", 0.46, -17.33, -7.96], ["Si", 4.23, -15.08, -4.4], ["Si", 7.36, -13.61, -3.44], ["Si", 5.84, -13.16, -6.58], ["Si", -0.92, -19.02, -6.78], ["Si", 6.69, -14.82, -0.59], ["Si", 6.68, -15.66, -4.45], ["Si", 9.61, -12.66, -0.51], ["Si", 9.49, -12.84, -4.61], ["Si", 0.84, -18.01, -5.59], ["Si", 6.57, -17.61, -1.09], ["Si", 4.02, -6.83, -6.77], ["Si", 9.35, -15.23, -0.57], ["Si", 1.16, -20.67, -1.09], ["Si", 1.16, -20.68, -3.91], ["Si", 4.14, -17.45, -0.89], ["Si", 1.29, -9.48, -7.03], ["Si", -1.32, -14.95, -7.49], ["Si", 0.91, -12.06, -7.55], ["Si", 4.0, -9.6, -4.2], ["Si", 3.84, -9.49, -7.04], ["Si", -4.33, -15.2, -7.18], ["Si", -4.2, -14.98, -9.91], ["Si", -1.58, -12.23, -7.29], ["Si", 1.71, -15.65, -4.15], ["Si", 5.34, -12.57, -4.07], ["Si", 6.42, -9.2, -1.05], ["Si", -1.43, -15.06, -4.9], ["Si", 3.95, -14.98, 1.79], ["Si", 4.2, -14.92, -0.73], ["Si", 6.72, -12.21, 1.94], ["Si", -1.34, -18.25, -0.6], ["Si", 1.62, -14.49, -1.81], ["Si", 1.2, -6.76, -6.77], ["Si", -6.92, -12.53, -6.94], ["Si", 9.37, -12.4, 2.17], ["Si", -4.17, -9.59, -7.05], ["Si", -4.27, -12.29, -7.23], ["Si", -1.37, -9.55, -4.45], ["Si", -1.58, -9.57, -7.12], ["Si", 1.18, -6.9, -4.29], ["Si", -1.41, -12.54, -4.79], ["Si", 1.16, -9.63, -1.45], ["Si", 1.3, -9.64, -4.3], ["Si", 3.89, -6.96, -1.37], ["Si", 3.98, -6.94, -4.16], ["Si", -4.16, -12.5, -4.54], ["Si", 0.91, -12.44, 1.43], ["Si", 1.38, -12.15, -1.1], ["Si", 3.84, -9.58, 1.56], ["Si", 3.98, -9.54, -1.26], ["Si", -4.15, -15.07, -4.6], ["Si", -0.76, -12.39, -2.32], ["Si", 1.29, -15.21, 1.66], ["Si", 3.73, -12.46, 4.1], ["Si", 4.06, -12.33, 1.48], ["Si", 6.97, -9.83, 5.09], ["Si", -1.63, -15.32, 1.83], ["Si", 1.12, -4.26, -4.0], ["Si", -6.71, -9.63, -4.2], ["Si", -1.46, -18.04, 1.89], ["Si", -4.22, -6.84, -4.45], ["Si", -4.07, -9.66, -4.39], ["Si", -1.51, -7.07, -1.55], ["Si", -1.47, -6.93, -4.29], ["Si", 0.93, -4.59, -1.49], ["Si", -1.52, -9.91, 1.63], ["Si", -1.35, -9.78, -1.83], ["Si", 1.19, -7.01, 1.42], ["Si", 1.17, -7.04, -1.4], ["Si", -6.76, -12.56, -1.46], ["Si", -4.17, -9.42, -1.46], ["Si", 1.15, -9.83, 4.05], ["Si", 1.18, -9.73, 1.35], ["Si", 4.0, -7.03, 4.09], ["Si", 3.8, -6.91, 1.19], ["Si", -4.35, -12.4, 1.52], ["Si", -1.3, -15.27, 4.41], ["Si", 1.16, -12.49, 6.67], ["Si", 1.24, -12.55, 4.11], ["Si", -1.25, -1.93, -0.52], ["Si", -4.14, -15.14, 4.26], ["Si", -4.34, -15.74, 1.75], ["Si", -1.65, -12.45, 3.97], ["Si", -9.67, -9.62, -4.03], ["Si", -6.89, -6.71, -1.72], ["Si", -6.71, -9.36, -1.48], ["Si", 4.0, -15.38, -9.74], ["Si", -1.7, -4.46, -1.47], ["Si", -9.58, -9.26, -1.56], ["Si", -4.19, -9.77, 1.24], ["Si", 6.52, -15.37, -7.22], ["Si", -1.45, -7.29, 1.29], ["Si", 9.28, -12.82, -6.98], ["Si", 0.81, -17.9, -10.33], ["Si", 3.68, -20.82, -7.07], ["Si", 7.26, -17.84, -3.69], ["Si", -1.51, -9.83, 4.11], ["Si", 1.29, -7.14, 4.16], ["Si", -6.88, -12.58, 1.18], ["Si", 2.73, -18.39, -7.51], ["Si", 6.46, -20.54, -4.41], ["Si", 1.4, -10.02, 6.62], ["Si", 1.27, -23.37, -3.84], ["Si", 3.91, -20.85, -4.34], ["Si", -1.63, -14.97, -12.9], ["Si", 1.19, -12.13, -10.13], ["Cl", 3.43, -16.36, -6.98], ["Cl", 8.7, -9.91, -6.92], ["Cl", 1.94, -13.94, -6.87], ["Cl", 4.17, -18.15, -4.53], ["Cl", 3.72, -20.0, -1.8], ["Cl", 2.02, -12.5, -4.23], ["Cl", 4.34, -12.19, -2.16], ["Cl", -2.69, -17.77, -6.8], ["Cl", 1.66, -17.47, -2.72], ["Cl", 7.14, -11.26, -1.39], ["Cl", -1.09, -17.93, -3.75], ["Cl", -0.23, -15.5, -1.23], ["Cl", -4.43, -14.47, -1.16], ["Cl", -2.99, -17.07, -1.39], ["Cl", -4.07, -11.58, -1.74], ["Cl", 2.98, -3.96, -1.12], ["Cl", -1.7, -12.89, -0.33], ["Cl", 4.24, -10.4, 4.82], ["Cl", -4.16, -6.73, -0.54], ["Cl", -0.94, -4.4, 1.74], ["Cl", 1.83, -3.67, 1.82], ["Cl", 9.68, -15.71, -3.07], ["Cl", 0.62, -21.85, -7.13], ["Cl", 4.09, -10.12, -10.09], ["Cl", 4.12, -8.32, 6.98], ["Ni", -0.22, -16.23, -11.6], ["Ni", 2.22, -13.41, -11.7], ["Ni", 4.71, -11.33, -11.81], ["Ni", -0.43, -19.38, -9.02], ["Ni", 2.2, -16.53, -9.16], ["Ni", 5.2, -13.79, -8.76], ["Ni", 7.41, -11.61, -6.43], ["Ni", 2.52, -19.52, -5.46], ["Ni", 5.29, -16.65, -5.83], ["Ni", 7.85, -14.07, -5.73], ["Ni", 5.58, -19.07, -2.8], ["Ni", 7.68, -15.95, -2.22], ["Ni", 10.72, -13.89, -1.99], ["Ni", -2.89, -13.7, -11.33], ["Ni", -2.95, -16.34, -8.59], ["Ni", -0.37, -13.35, -8.91], ["Ni", 2.44, -10.81, -8.64], ["Ni", 5.44, -8.13, -8.11], ["Ni", 0.4, -15.81, -6.07], ["Ni", 3.76, -13.2, -5.53], ["Ni", 5.01, -11.02, -5.72], ["Ni", -0.26, -19.43, -2.28], ["Ni", 3.28, -15.96, -2.45], ["Ni", 5.55, -14.69, -2.6], ["Ni", 8.85, -12.24, -2.55], ["Ni", 5.42, -16.36, 0.68], ["Ni", 8.15, -13.75, 0.82], ["Ni", -5.62, -13.77, -8.46], ["Ni", -2.92, -10.84, -8.55], ["Ni", -2.91, -13.74, -6.12], ["Ni", -0.15, -10.88, -5.88], ["Ni", 2.61, -8.2, -5.57], ["Ni", -2.67, -16.37, -3.54], ["Ni", 0.22, -13.91, -3.82], ["Ni", 2.6, -10.83, -2.67], ["Ni", 5.26, -8.19, -2.74], ["Ni", -0.16, -16.69, 0.61], ["Ni", 2.53, -13.73, 0.3], ["Ni", 5.38, -10.72, 0.43], ["Ni", 5.33, -13.68, 3.18], ["Ni", 8.11, -11.19, 3.67], ["Ni", -5.48, -11.0, -5.72], ["Ni", -2.81, -8.22, -5.71], ["Ni", -5.63, -13.99, -3.17], ["Ni", -2.5, -11.16, -3.34], ["Ni", -0.06, -8.26, -2.96], ["Ni", 2.5, -5.79, -2.86], ["Ni", -3.2, -14.19, 0.67], ["Ni", -0.28, -10.89, -0.02], ["Ni", 2.44, -8.36, 0.0], ["Ni", -2.71, -16.73, 3.35], ["Ni", -0.16, -13.9, 2.94], ["Ni", 2.41, -11.17, 2.64], ["Ni", 5.25, -8.02, 2.48], ["Ni", 0.01, -2.81, -2.27], ["Ni", -8.05, -10.66, -2.68], ["Ni", -5.36, -8.22, -3.0], ["Ni", -2.83, -5.51, -3.17], ["Ni", -5.64, -11.03, -0.07], ["Ni", -2.47, -8.83, -0.13], ["Ni", -0.26, -5.83, -0.03], ["Ni", -5.53, -13.97, 2.62], ["Ni", -3.15, -11.01, 2.88], ["Ni", -0.09, -8.42, 2.75], ["Ni", 2.63, -5.69, 2.78], ["Ni", -2.7, -13.85, 5.55], ["Ni", -0.2, -11.24, 5.3], ["Ni", 2.63, -8.59, 5.23], ["Ni", 2.52, -24.43, -5.5]]}, "notes_on_the_results": {"doubts": ["In the relaxation up to 38% of a cell's atoms on sites moved by over 0.6 Å, so the lattice has partly rebuilt itself, and the name says only how it began.", "A cell changed its shape by 7%, which a film's surroundings might not allow."]}, "run_times": ["relaxations with the learned potential PET-MAD, and not DFT, 4 runs (207 atoms): 50 to 139 s each on 4 vCPUs (AMD EPYC, Intel Xeon).", "PBEsol test for moments, in VASP, 4 runs (207 atoms): 1,670 to 2,447 s each on 32 vCPUs (AMD EPYC, Intel Xeon).", "PBEsol relaxation, in VASP, 9 runs (207 atoms): 783 to 5,366 s each on 32 vCPUs (AMD EPYC, Intel Xeon).", "r²SCAN single point with optical matrix elements, in VASP, 6 runs (207 atoms): 1,593 to 3,452 s each on 32 vCPUs (AMD EPYC, Intel Xeon).", "PBEsol single point with optical matrix elements, in VASP, 6 runs (207 atoms): 1,306 to 3,138 s each on 32 vCPUs (AMD EPYC, Intel Xeon).", "LDA single point with optical matrix elements, in VASP, 6 runs (207 atoms): 1,118 to 2,683 s each on 32 vCPUs (AMD EPYC, Intel Xeon)."]}